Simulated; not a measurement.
{"formula": "K2EuSiSe5", "space_group": "P2_1/c", "property": "relaxed structure and ground state", "method": {"name": "r²SCAN+D3", "program": "dft", "in_general": "The crystal is relaxed with density functional theory in a plane-wave PAW code, using r²SCAN+D3, with spin. That is r²SCAN, a meta-GGA functional, with the D3(BJ) correction for dispersion forces. DFT starts from a learned potential's guess (PET-MAD or PET-OMat) where that lies near the starting structure, and from the starting structure too where the guess goes far. A few collinear magnetic orders are tried wherever a moment survives, and the relaxation keeps the starting symmetry unless such an order lowers it. All this is at 0 K, for perfectly ordered crystals, without zero-point energy, spin–orbit coupling or a Hubbard U. D3 adds an attraction between pairs of atoms, whose strength goes by their elements and their numbers of neighbours. It is used with Becke–Johnson damping and without its three-body term. D4 has one, but its pair terms differ too, since they depend on charges and have other fitted numbers. In the binding between layers, chains or molecules, that difference outweighed the triples in about half of 38 crystals that we compared. For some elements the pairs' strength can change abruptly with the number of neighbours, which put steps of up to 75 meV per atom in the energies of their measured crystals as we scaled the cells. Such steps turned up with Cr, Mn, Fe, Co, Ni, Ge, Mo, Tc, Ru, Pd, In, Sn, W, Re, Tl and Pb, though seldom with some of them.", "caveats": ["r²SCAN can make the volume of a compound of divalent Eu 5% too small. It also binds trivalent Eu too weakly, by about 0.6 eV for each Eu atom beyond its usual error, in our test against measurement."]}, "notes": ["r²SCAN can make the volume of a compound of divalent Eu 5% too small. It also binds trivalent Eu too weakly, by about 0.6 eV for each Eu atom beyond its usual error, in our test against measurement."], "caution": "Some of these results are doubtful; see the notes after them.", "values": {"volume_Å3_per_atom": 27.78, "density_g_per_cm3": 4.34, "formation_energy_eV_per_atom": -1.297, "band_gap_eV": 0.45, "least_direct_gap_eV": 0.45, "magnetic_order": "ferromagnetic", "net_spin_moment_μB_per_formula_unit": 7.0, "largest_atomic_spin_moment_μB": 6.84}, "structure": {"cell": {"a": 11.608, "b": 9.773, "c": 8.818, "beta": 91.3}, "sites": [["K", "4e", 0.0536, 0.1986, 0.0372], ["K", "4e", 0.1959, 0.5556, 0.8687], ["Eu", "4e", 0.4852, 0.2309, 0.1008], ["Si", "4e", 0.2522, 0.0201, 0.7919], ["Se", "4e", 0.0735, 0.5141, 0.1944], ["Se", "4e", 0.2458, 0.6288, 0.4961], ["Se", "4e", 0.2863, 0.2406, 0.853], ["Se", "4e", 0.3994, 0.5393, 0.138], ["Se", "4e", 0.4144, 0.5633, 0.6646]], "relaxed_in": "r²SCAN+D3", "starting_structure": "a measured one from the Crystallography Open Database", "before_relaxation": {"space_group": "P2_1/c", "cell": {"a": 11.669, "b": 9.844, "c": 8.917, "beta": 91.58}, "sites": [["K", "4e", 0.0602, 0.1973, 0.0443], ["K", "4e", 0.1959, 0.5581, 0.8718], ["Eu", "4e", 0.4838, 0.2337, 0.1029], ["Si", "4e", 0.2526, 0.0218, 0.7879], ["Se", "4e", 0.0742, 0.5159, 0.1947], ["Se", "4e", 0.2427, 0.622, 0.4944], ["Se", "4e", 0.2855, 0.2404, 0.8495], ["Se", "4e", 0.3977, 0.5405, 0.139], ["Se", "4e", 0.4063, 0.5638, 0.6556]]}}, "measured": ["Measured at 171 K: a = 11.669 Å, b = 9.844 Å, c = 8.917 Å and β = 91.58° (Evenson and Dorhout, Inorganic Chemistry, 2001; COD 4319632). The relaxed volume is 2.3% smaller. In the measured cell, the relaxed fractional coordinates put every atom within 0.13 Å of its measured place. One Se atom's nearest Se in the measured crystal lies at 2.43 Å, and in the relaxed one those two lie 2.51 Å apart. Either the calculation or the measurement may be at fault, since published coordinates are often much less sure than the cell."], "notes_on_the_results": {"notes": ["Relaxed K₂EuSiSe₅: space group P2_1/c, 36 atoms in the primitive cell, 27.78 Å³ per atom, 4.34 g/cm³", "Neighbours: K1 has 8 Se at 3.21 to 3.92 Å, 1 Si at 3.64 Å and 1 K at 3.87 Å. K2 has 7 Se at 3.14 to 3.43 Å. Eu has 9 Se at 3.05 to 3.41 Å. Si has 4 Se (2 at 2.25, 1 at 2.28 and 1 at 2.32 Å) [SiSe₄ tetrahedron, angles 99 to 116°]. Se1 has 1 Si at 2.25 Å and 6 K at 3.24 to 3.75 Å. Se2 has 1 Si at 2.32 Å, 1 Se at 2.51 Å (Si–Se–Se 105°), 4 K at 3.33 to 3.92 Å and 1 Eu at 3.41 Å. Se3 has 1 Si at 2.25 Å, 2 Eu at 3.14 and 3.25 Å and 3 K (1 at 3.21, 1 at 3.26 and 1 at 3.88 Å). Se4 has 1 Si at 2.28 Å, 1 Se at 2.92 Å, 3 Eu (1 at 3.19, 1 at 3.23 and 1 at 3.38 Å) and 1 K at 3.31 Å. Se5 has 2 Se at 2.51 and 2.92 Å, 3 Eu (1 at 3.05, 1 at 3.09 and 1 at 3.11 Å) and 1 K at 3.14 Å.", "DFT ends in this structure both from the starting structure and from a learned potential's guess.", "Formation energy: −1.297 eV per atom, from bcc K (space group Im-3m), distorted bcc Eu (space group Cmme, antiferromagnetic in r²SCAN+D3), Si (space group Fd-3m) and trigonal Se (space group P3_121).", "Magnetism: undecided, since the lowest states are too close to rank with confidence. One has opposed spins and no net moment, and the results here are for another, which is ferromagnetic, with a net moment of 7.00 μB per formula unit (μ₀M = 0.326 T). The moments within atomic spheres, whose radii are about 0.4 of each atom's shortest bond and so grow with it, are Eu 6.84 μB.", "This is the lowest state found from 13 collinear starts. On the structure relaxed from parallel spins, rougher runs with fewer k-points give the states these energies in meV per Eu, by the share of Eu–Eu pairs that are opposed: parallel, 0; none at 4.42 Å, none at 4.87 Å and all at 11.61 Å, 0.0; none at 4.42 Å, all at 4.87 Å and none at 11.61 Å, +0.2; none at 4.42 Å, all at 4.87 Å and all at 11.61 Å, +0.2; all at 4.42 Å, none at 4.87 Å and none at 11.61 Å, +0.8. With the full k-points, and relaxed only where that promised a gain, the best other state lies within 0.1 meV per Eu of it. The list leaves out further states, from +0.4 up.", "Band gap (r²SCAN+D3): 0.45 eV, direct, at a point near k = (0.3, 0, 0.25). Both edges belong to the majority spin. The valence bands are as high at the zone-boundary point k = (0.5, 0.5, −0.5), to within 0.01 eV. But r²SCAN puts europium's filled 4f states too high, so the real gap may be much wider. Here k is in the reciprocal axes of the conventional cell."], "on_the_method": {"caveats": ["The valence bands are as high at the zone-boundary point k = (0.5, 0.5, −0.5), to within 0.01 eV. But r²SCAN puts europium's filled 4f states too high, so the real gap may be much wider."]}}, "run_times": {"this_calculation": ["The learned potential PET-OMat, first guess at the structure, which DFT may not use (36 atoms): 8 s on 4 vCPUs (Intel Xeon).", "r²SCAN+D3 single point, 24 runs (spin-polarised): from 14 s (36 atoms, 12 k-points, light settings) to 2.8 min (36 atoms, 48 k-points) on 16 vCPUs, summing to 20 min.", "r²SCAN+D3 relaxation, 2 runs (36 atoms, spin-polarised): 1.7 min (12 k-points, 8 steps) and 2.2 min (24 k-points, 9 steps) on 16 vCPUs.", "r²SCAN+D3 single point with band energies, 3 runs (36 atoms, 48 k-points, spin-polarised): from 6.5 min (bands at 20 k-points) to 9.2 min (bands at 71 k-points) on 16 vCPUs (Intel Xeon), summing to 23 min.", "s-dftd3, D3 dispersion energies at several volumes (36 atoms): 2 s on 4 vCPUs (AMD EPYC).", "Together these used 13 vCPU-hours."]}}